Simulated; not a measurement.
{"series": "The ions of Ni(CO)₂₋ₙ(PF3)ₙ, in the gas", "what_changes": "the number of CO ligands that PF3 replaces, n", "about": "These values are gathered from the members' own records, and the series may have further members that aren't given here. A pair of members is compared in the methods that have both. The methods disagree on it if two put it in opposite orders, each by more than any stated margin, and it's otherwise too close to tell if one is within that margin. Signs are counted likewise. A percentage is null where the mean size is within the margin. Agreement between methods doesn't show that they're right.", "quantities": [{"quantity": "the vertical ionisation energy, in eV", "methods_and_checks": ["Single points in PySCF, in a triple-zeta basis with diffuse functions (quadruple zeta for CCSD(T)), on ωB97X-D3(BJ) structures, with a shared spin–orbit shift and, unless the value is vertical, zero-point energy. A member may never have been made. The check that follows covers only the members that are marked as within it. On 24 measured vertical ionisation energies of transition metals' compounds (d⁰ and d¹⁰ halides and oxides, metallocenes and two carbonyls), ωB97M-V is off by a mean of 0.22 eV (2.3%), which passes the limit of 5% that was set beforehand, as do its trends."], "members": [{"member": "Ni(CO)2", "note": "ωB97M-V is 0.52 eV from CCSD(T) for this value, so the main value is unsure. CCSD(T) is unsure, since its triples move it by 0.98 eV for this value. Its own record has more doubts.", "ωB97M-V": 7.71, "PBE0-D3(BJ)": 7.87, "r²SCAN-D4": 8.44, "B2GP-PLYP-D3(BJ)": 9.28, "CCSD(T)": 8.23}, {"member": "Ni(CO)(PF3)", "note": "ωB97M-V is 0.52 eV from CCSD(T) for this value, so the main value is unsure. CCSD(T) is unsure, since its triples move it by 0.92 eV for this value. Its own record has more doubts.", "ωB97M-V": 7.88, "PBE0-D3(BJ)": 7.96, "r²SCAN-D4": 8.45, "B2GP-PLYP-D3(BJ)": 9.38, "CCSD(T)": 8.4}, {"member": "Ni(PF3)2", "note": "The double hybrid lies 1.01 eV outside the other functionals' range for this value. Either side may be wrong, as where one determinant describes a species badly.", "ωB97M-V": 8.1, "PBE0-D3(BJ)": 8.09, "r²SCAN-D4": 8.5, "B2GP-PLYP-D3(BJ)": 9.52}], "agreement": {"margin": 0.05, "all methods": {"on_each_member's_sign": {"agree": 3, "disagree": 0}, "on_each_pair's_order": {"agree": 1, "disagree": 0, "too_close_to_tell": 2}}, "PBE0-D3(BJ) against ωB97M-V": {"on_each_member's_sign": {"agree": 3, "disagree": 0}, "on_each_pair's_order": {"agree": 3, "disagree": 0}, "mean_difference": 0.0767, "mean_absolute_difference_as_percent_of_the_mean_size": 1.1, "mean_absolute_difference_in_changes_between_members_as_percent_of_their_mean_size": 43.6}, "r²SCAN-D4 against ωB97M-V": {"on_each_member's_sign": {"agree": 3, "disagree": 0}, "on_each_pair's_order": {"agree": 1, "disagree": 0, "too_close_to_tell": 2}, "mean_difference": 0.567, "mean_absolute_difference_as_percent_of_the_mean_size": 7.2, "mean_absolute_difference_in_changes_between_members_as_percent_of_their_mean_size": 84.6}, "B2GP-PLYP-D3(BJ) against ωB97M-V": {"on_each_member's_sign": {"agree": 3, "disagree": 0}, "on_each_pair's_order": {"agree": 3, "disagree": 0}, "mean_difference": 1.5, "mean_absolute_difference_as_percent_of_the_mean_size": 19.0, "mean_absolute_difference_in_changes_between_members_as_percent_of_their_mean_size": 38.5}, "CCSD(T) against ωB97M-V": {"on_each_member's_sign": {"agree": 2, "disagree": 0}, "on_each_pair's_order": {"agree": 1, "disagree": 0}, "mean_difference": 0.52, "mean_absolute_difference_as_percent_of_the_mean_size": 6.7, "mean_absolute_difference_in_changes_between_members_as_percent_of_their_mean_size": 0.0}}}, {"quantity": "the adiabatic ionisation energy, in eV", "methods_and_checks": ["Single points in PySCF, in a triple-zeta basis with diffuse functions (quadruple zeta for CCSD(T)), on ωB97X-D3(BJ) structures, with a shared spin–orbit shift and, unless the value is vertical, zero-point energy. A member may never have been made. Each ion has the lowest form that any start reached. Other isomers weren't searched for, and may lie lower. The check that follows covers only the members that are marked as within it. On 23 measured adiabatic ionisation energies of transition metals' compounds (small oxides, carbonyls, Cp compounds and three monofluorides), ωB97M-V is off by a mean of 0.22 eV (2.9%), which passes the limit of 5% that was set beforehand, as do its trends."], "members": [{"member": "Ni(CO)2", "note": "It's within the check. ωB97M-V is 0.65 eV from CCSD(T) for this value, so the main value is unsure. CCSD(T) is unsure, since its triples move it by 1.19 eV for this value. Its own record has more doubts.", "ωB97M-V": 7.22, "PBE0-D3(BJ)": 7.5, "r²SCAN-D4": 8.31, "B2GP-PLYP-D3(BJ)": 8.99, "CCSD(T)": 7.87}, {"member": "Ni(CO)(PF3)", "note": "ωB97M-V is 0.58 eV from CCSD(T) for this value, so the main value is unsure. CCSD(T) is unsure, since its triples move it by 1.11 eV for this value. Its own record has more doubts.", "ωB97M-V": 7.19, "PBE0-D3(BJ)": 7.34, "r²SCAN-D4": 8.07, "B2GP-PLYP-D3(BJ)": 8.81, "CCSD(T)": 7.77}, {"member": "Ni(PF3)2", "note": "The double hybrid lies 0.80 eV outside the other functionals' range for this value. Either side may be wrong, as where one determinant describes a species badly.", "ωB97M-V": 7.18, "PBE0-D3(BJ)": 7.21, "r²SCAN-D4": 7.85, "B2GP-PLYP-D3(BJ)": 8.65}], "agreement": {"margin": 0.05, "all methods": {"on_each_member's_sign": {"agree": 3, "disagree": 0}, "on_each_pair's_order": {"agree": 0, "disagree": 0, "too_close_to_tell": 3}}, "PBE0-D3(BJ) against ωB97M-V": {"on_each_member's_sign": {"agree": 3, "disagree": 0}, "on_each_pair's_order": {"agree": 0, "disagree": 0, "too_close_to_tell": 3}, "mean_difference": 0.153, "mean_absolute_difference_as_percent_of_the_mean_size": 2.1, "mean_absolute_difference_in_changes_between_members_as_percent_of_their_mean_size": null}, "r²SCAN-D4 against ωB97M-V": {"on_each_member's_sign": {"agree": 3, "disagree": 0}, "on_each_pair's_order": {"agree": 0, "disagree": 0, "too_close_to_tell": 3}, "mean_difference": 0.88, "mean_absolute_difference_as_percent_of_the_mean_size": 12.2, "mean_absolute_difference_in_changes_between_members_as_percent_of_their_mean_size": null}, "B2GP-PLYP-D3(BJ) against ωB97M-V": {"on_each_member's_sign": {"agree": 3, "disagree": 0}, "on_each_pair's_order": {"agree": 0, "disagree": 0, "too_close_to_tell": 3}, "mean_difference": 1.62, "mean_absolute_difference_as_percent_of_the_mean_size": 22.5, "mean_absolute_difference_in_changes_between_members_as_percent_of_their_mean_size": null}, "CCSD(T) against ωB97M-V": {"on_each_member's_sign": {"agree": 2, "disagree": 0}, "on_each_pair's_order": {"agree": 0, "disagree": 0, "too_close_to_tell": 1}, "mean_difference": 0.615, "mean_absolute_difference_as_percent_of_the_mean_size": 8.5, "mean_absolute_difference_in_changes_between_members_as_percent_of_their_mean_size": null}}}, {"quantity": "the adiabatic electron affinity, in eV", "methods_and_checks": ["Single points in PySCF, in a triple-zeta basis with diffuse functions (quadruple zeta for CCSD(T)), on ωB97X-D3(BJ) structures, with a shared spin–orbit shift and, unless the value is vertical, zero-point energy. A member may never have been made. Each ion has the lowest form that any start reached. Other isomers weren't searched for, and may lie lower. The check that follows covers only the members that are marked as within it. On 36 measured adiabatic electron affinities of transition metals' compounds (mostly oxides and carbonyls, with only two halides), ωB97M-V is off by a mean of 0.20 eV (9.8%), which passes the limit of 12% that was set beforehand, as do its trends."], "members": [{"member": "Ni(CO)2", "note": "It's within the check. The double hybrid lies 1.76 eV outside the other functionals' range for this value. Either side may be wrong, as where one determinant describes a species badly. In the reference determinant of CCSD(T), Ni(CO)2⁻ is a mixture of spins (⟨S²⟩ is 1.10, against 0.75 for a pure doublet), which makes CCSD(T) and B2GP-PLYP-D3(BJ) less sure.", "ωB97M-V": 0.46, "PBE0-D3(BJ)": 0.67, "r²SCAN-D4": 0.78, "B2GP-PLYP-D3(BJ)": -1.3, "CCSD(T)": 0.38}, {"member": "Ni(CO)(PF3)", "note": "The double hybrid lies 1.48 eV outside the other functionals' range for this value. Either side may be wrong, as where one determinant describes a species badly. In the reference determinant of CCSD(T), Ni(CO)(PF3)⁻ is a mixture of spins (⟨S²⟩ is 0.96, against 0.75 for a pure doublet), which makes CCSD(T) and B2GP-PLYP-D3(BJ) less sure.", "ωB97M-V": 0.64, "PBE0-D3(BJ)": 0.81, "r²SCAN-D4": 0.94, "B2GP-PLYP-D3(BJ)": -0.85, "CCSD(T)": 0.63}, {"member": "Ni(PF3)2", "note": "The double hybrid lies 1.20 eV outside the other functionals' range for this value. Either side may be wrong, as where one determinant describes a species badly. In B2GP-PLYP-D3(BJ) the vertical affinity is above the adiabatic one, by up to 1.22 eV in electronic energy, which a method's own lowest structures and states couldn't give. These are single points on ωB97X-D3(BJ)'s, so at least one of the two values is poor there. Its own record has more doubts.", "ωB97M-V": 0.83, "PBE0-D3(BJ)": 0.97, "r²SCAN-D4": 1.18, "B2GP-PLYP-D3(BJ)": -0.36}], "agreement": {"margin": 0.05, "all methods": {"on_each_member's_sign": {"agree": 0, "disagree": 3}, "on_each_pair's_order": {"agree": 3, "disagree": 0}}, "PBE0-D3(BJ) against ωB97M-V": {"on_each_member's_sign": {"agree": 3, "disagree": 0}, "on_each_pair's_order": {"agree": 3, "disagree": 0}, "mean_difference": 0.173, "mean_absolute_difference_as_percent_of_the_mean_size": 26.9, "mean_absolute_difference_in_changes_between_members_as_percent_of_their_mean_size": 18.9}, "r²SCAN-D4 against ωB97M-V": {"on_each_member's_sign": {"agree": 3, "disagree": 0}, "on_each_pair's_order": {"agree": 3, "disagree": 0}, "mean_difference": 0.323, "mean_absolute_difference_as_percent_of_the_mean_size": 50.3, "mean_absolute_difference_in_changes_between_members_as_percent_of_their_mean_size": 13.5}, "B2GP-PLYP-D3(BJ) against ωB97M-V": {"on_each_member's_sign": {"agree": 0, "disagree": 3}, "on_each_pair's_order": {"agree": 3, "disagree": 0}, "mean_difference": -1.48, "mean_absolute_difference_as_percent_of_the_mean_size": 230.1, "mean_absolute_difference_in_changes_between_members_as_percent_of_their_mean_size": 154.1}, "CCSD(T) against ωB97M-V": {"on_each_member's_sign": {"agree": 2, "disagree": 0}, "on_each_pair's_order": {"agree": 1, "disagree": 0}, "mean_difference": -0.045, "mean_absolute_difference_as_percent_of_the_mean_size": 8.2, "mean_absolute_difference_in_changes_between_members_as_percent_of_their_mean_size": 38.9}}}, {"quantity": "the peak of the total cross section for ionisation by electrons, in Å²", "methods_and_checks": ["The binary-encounter-Bethe (BEB) model, on PySCF's Hartree–Fock orbitals with its threshold moved to DFT's ionisation energy, or on G₀W₀'s levels from ωB97X-D3(BJ). Both have core potentials beyond Ne. On 1 measured peak cross section of a transition metal's compound, BEB on Hartree–Fock's levels is off by 0.30 Å² (2.0%), but that is too few to judge."], "members": [{"member": "Ni(CO)2", "BEB on Hartree–Fock's levels": 8.68, "BEB on G₀W₀'s levels": 10.8}, {"member": "Ni(CO)(PF3)", "BEB on Hartree–Fock's levels": 11.2, "BEB on G₀W₀'s levels": 13.8}, {"member": "Ni(PF3)2", "BEB on Hartree–Fock's levels": 13.8, "BEB on G₀W₀'s levels": 16.7}], "agreement": {"BEB on G₀W₀'s levels against BEB on Hartree–Fock's levels": {"on_each_member's_sign": {"agree": 3, "disagree": 0}, "on_each_pair's_order": {"agree": 3, "disagree": 0}, "mean_difference": 2.54, "mean_absolute_difference_as_percent_of_the_mean_size": 22.6, "mean_absolute_difference_in_changes_between_members_as_percent_of_their_mean_size": 15.2}}}, {"quantity": "the mean static electronic polarisability, in Å³", "methods_and_checks": ["ωB97M-V without its VV10 term, in PySCF, with all electrons in x2c-TZVPPall and diffuse functions. The polarisability is the electronic part alone, from the dipole in small static fields. The check that follows covers only the members that are marked as within it. On 16 measured polarisabilities (of hydrides, halides, three metallocenes and OsO4), ωB97M-V is off by a mean of 0.31 Å³ (3.6%), which passes the limit of 6% that was set beforehand, as do its trends."], "members": [{"member": "Ni(CO)2", "ωB97M-V": 9.26}, {"member": "Ni(CO)(PF3)", "ωB97M-V": 10.5}, {"member": "Ni(PF3)2", "ωB97M-V": 11.7}]}]}